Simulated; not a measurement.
{"material": "amorphous Y₀.₈B₀.₂O₁.₅ on 4H-SiC", "family": "amorphous insulators on GaN and silicon carbide", "design": {"channel": "4H-SiC", "host": "Y", "guest": "B", "share": 0.2, "nitrogen": 0}, "what": "one cell of amorphous Y₀.₈B₀.₂O₁.₅", "formula": "Y32B8O60", "method": "Quenched from the melt with the learned potential PET-MAD, which also gave the vibrations, and relaxed with its cell in r²SCAN (our DFT code). The gap with vibrations is from one snapshot, so its difference from the gap at rest is noisy. A gap is at Γ. It passes over one filled level for every 20 anions, and up to as many empty ones that are spread over fewer than ten atoms. The optical permittivity is from r²SCAN in VASP.", "check_against_measurements": {"summary": "Barriers for holes were compared with 18 photoemission values from three groups, mostly of simple oxides on GaN. A change of insulator within one group's values was 0.63 eV off, against 1.03 eV for predicting no change, but among the metal oxides alone it was hardly better than predicting no change. Barriers for electrons failed the same check (1.6 eV off, no better than no change), and oxynitrides, the interface's own dipole and the other properties are unchecked.", "properties": {"barrier for holes": {"bar": "missed, with an error in a change of 0.63 eV, where 0.5 was allowed and predicting no change gives 1.03", "least_change_taken_as_resolved": "0.65 eV"}}, "failed": {"barrier for electrons": "an error in a change of 1.63 eV, against a bar of 0.50 and 1.60 for predicting no change"}}, "known_limit": "Against 12 measured cases on GaN and SiC, ten of this method's conduction edges were within about 0.8 eV, as often high as low. MgO's was about 3 eV too low, and that of an oxide of Al and Ti 1.5 eV too high. So a change in the barrier for electrons between insulators was no better than predicting none.", "caveats": ["By our own rule, a cell is partly crystallised if its cations' strongest Bragg peak is over half a perfect crystal's. Glassy ones have 0.15 to 0.4 of it, and some lie between.", "The hybrid's gaps of these glasses can miss those of real films by about 2 eV either way. Silica's is 9.9 eV against a measured 8.9 (Afanas'ev and Stesmans, 2000), and MgO's barriers on GaN are 2.3 eV for holes and 0.1 for electrons, against a measured 1.2 and 2.8 (Supardan and colleagues, 2019)."], "quench_ps": 13.8, "partly_crystallised": false, "density_g_cm3": 4.711, "optical_permittivity_zz": 3.56, "gap_ev": {"r2scan": 4.396, "hse06": 5.426, "dielectric_dependent_pbe0": 6.446, "dielectric_dependent_pbe0_with_vibrations": 6.082}, "cations": {"B": {"anions_around": 3.125, "median_bond_angstrom": 1.38}, "Y": {"anions_around": 6.688, "median_bond_angstrom": 2.31}}, "largest_force_left_ev_angstrom": 0.017, "structure_from_learned_potential": {"lattice_angstrom": [[11.118, 0.0, 0.0], [0.0, 11.118, 0.0], [0.0, 0.0, 11.118]], "sites_fractional": [["B", 0.0002, 0.3999, 0.8684], ["O", 0.2814, 0.6186, 0.1235], ["O", 0.4316, 0.6083, 0.902], ["Y", 0.0366, 0.6775, 0.7341], ["Y", 0.9392, 0.9062, 0.917], ["Y", 0.1328, 0.7485, 0.1352], ["Y", 0.9711, 0.5983, 0.4291], ["Y", 0.4206, 0.7002, 0.7192], ["O", 0.1504, 0.219, 0.5748], ["O", 0.5549, 0.8697, 0.2063], ["O", 0.5551, 0.1644, 0.453], ["Y", 0.6764, 0.003, 0.0725], ["O", 0.0367, 0.5171, 0.8859], ["Y", 0.2388, 0.5616, 0.92], ["O", 0.7115, 0.3767, 0.1144], ["Y", 0.4545, 0.7745, 0.0288], ["Y", 0.7083, 0.272, 0.2994], ["O", 0.3495, 0.3634, 0.5733], ["B", 0.5211, 0.2086, 0.0071], ["Y", 0.2653, 0.0239, 0.2411], ["O", 0.1742, 0.8274, 0.3195], ["O", 0.3786, 0.8513, 0.8484], ["Y", 0.0079, 0.9062, 0.3891], ["O", 0.8102, 0.1733, 0.7478], ["Y", 0.6949, 0.5349, 0.6817], ["B", 0.4041, 0.2941, 0.2534], ["O", 0.9066, 0.2704, 0.2445], ["O", 0.6359, 0.7239, 0.7222], ["Y", 0.4637, 0.4754, 0.4543], ["B", 0.8581, 0.084, 0.4885], ["B", 0.7477, 0.5042, 0.4333], ["O", 0.638, 0.812, 0.4446], ["Y", 0.3612, 0.7352, 0.3401], ["O", 0.8038, 0.8172, 0.0793], ["B", 0.3758, 0.9069, 0.5255], ["Y", 0.5336, 0.4745, 0.1189], ["O", 0.9901, 0.8999, 0.1427], ["Y", 0.2349, 0.9577, 0.9313], ["O", 0.2719, 0.3818, 0.86], ["O", 0.6098, 0.6494, 0.0841], ["Y", 0.0175, 0.1433, 0.7111], ["O", 0.9993, 0.5376, 0.6115], ["O", 0.2991, 0.8742, 0.1112], ["O", 0.3815, 0.983, 0.6198], ["O", 0.7736, 0.6047, 0.5021], ["Y", 0.0305, 0.2352, 0.4073], ["Y", 0.1599, 0.4198, 0.6213], ["O", 0.4784, 0.193, 0.6891], ["O", 0.035, 0.587, 0.2185], ["O", 0.67, 0.0206, 0.6892], ["O", 0.9269, 0.3432, 0.9548], ["O", 0.7386, 0.5186, 0.8745], ["Y", 0.4919, 0.0172, 0.7995], ["O", 0.184, 0.0946, 0.0766], ["O", 0.0847, 0.4219, 0.4158], ["Y", 0.4434, 0.3735, 0.76], ["Y", 0.6702, 0.7209, 0.2687], ["O", 0.0831, 0.0793, 0.3003], ["O", 0.1087, 0.7761, 0.9353], ["O", 0.8539, 0.0638, 0.0077], ["O", 0.598, 0.8804, 0.9385], ["O", 0.0322, 0.3348, 0.768], ["O", 0.5196, 0.6021, 0.3065], ["O", 0.2302, 0.6097, 0.7265], ["O", 0.2964, 0.5652, 0.3978], ["O", 0.9686, 0.7757, 0.5359], ["Y", 0.2815, 0.2532, 0.0105], ["O", 0.3523, 0.3696, 0.1657], ["Y", 0.5946, 0.9885, 0.3726], ["B", 0.782, 0.0534, 0.7311], ["O", 0.106, 0.3399, 0.1217], ["Y", 0.732, 0.3208, 0.9116], ["O", 0.5036, 0.3279, 0.9669], ["Y", 0.3623, 0.1698, 0.5307], ["O", 0.7001, 0.0905, 0.2434], ["O", 0.5022, 0.5346, 0.6402], ["O", 0.7892, 0.988, 0.4652], ["Y", 0.1972, 0.4704, 0.2497], ["O", 0.4617, 0.1634, 0.1034], ["O", 0.8265, 0.2033, 0.4738], ["Y", 0.7099, 0.7056, 0.9149], ["O", 0.6439, 0.3567, 0.7378], ["O", 0.8718, 0.7505, 0.809], ["O", 0.334, 0.2135, 0.3167], ["O", 0.6757, 0.4142, 0.479], ["Y", 0.9982, 0.1479, 0.1153], ["O", 0.3461, 0.1098, 0.8865], ["O", 0.9763, 0.0646, 0.5217], ["B", 0.8874, 0.8358, 0.168], ["O", 0.6078, 0.1453, 0.9433], ["O", 0.0764, 0.0295, 0.8489], ["Y", 0.6583, 0.2172, 0.607], ["O", 0.806, 0.4974, 0.3248], ["O", 0.3696, 0.7849, 0.5349], ["O", 0.8722, 0.791, 0.2827], ["Y", 0.7648, 0.825, 0.5994], ["O", 0.871, 0.9711, 0.7312], ["O", 0.3809, 0.9573, 0.4079], ["Y", 0.9183, 0.4362, 0.1395], ["O", 0.5128, 0.3434, 0.2918]]}, "structure_after_r2scan": {"lattice_angstrom": [[11.384, 0.092, 0.061], [0.092, 11.209, 0.124], [0.061, 0.124, 10.753]], "sites_fractional": [["B", 0.0033, 0.3984, 0.8676], ["O", 0.2774, 0.6236, 0.1416], ["O", 0.4317, 0.6028, 0.9222], ["Y", 0.0402, 0.6781, 0.7331], ["Y", 0.9467, 0.9048, 0.9164], ["Y", 0.1317, 0.7504, 0.1404], ["Y", 0.9671, 0.6016, 0.4227], ["Y", 0.4196, 0.7005, 0.7255], ["O", 0.1492, 0.2167, 0.5676], ["O", 0.57, 0.8733, 0.2058], ["O", 0.5549, 0.1661, 0.4486], ["Y", 0.6906, 0.9947, 0.0719], ["O", 0.0377, 0.5127, 0.8934], ["Y", 0.2404, 0.5595, 0.9283], ["O", 0.7077, 0.3808, 0.1075], ["Y", 0.4625, 0.7813, 0.038], ["Y", 0.7027, 0.2737, 0.2891], ["O", 0.3517, 0.3552, 0.5712], ["B", 0.5199, 0.2171, 0.0171], ["Y", 0.2568, 0.0248, 0.2477], ["O", 0.1636, 0.8248, 0.3304], ["O", 0.3858, 0.8516, 0.8559], ["Y", 0.9961, 0.9077, 0.3872], ["O", 0.8096, 0.1799, 0.7505], ["Y", 0.681, 0.5371, 0.677], ["B", 0.4109, 0.2817, 0.2243], ["O", 0.9027, 0.2692, 0.2343], ["O", 0.6346, 0.7221, 0.7265], ["Y", 0.4607, 0.4666, 0.4458], ["B", 0.8555, 0.0853, 0.4852], ["B", 0.7508, 0.4964, 0.4272], ["O", 0.6442, 0.8153, 0.4564], ["Y", 0.3408, 0.7232, 0.3456], ["O", 0.8122, 0.8108, 0.0745], ["B", 0.3811, 0.9062, 0.5256], ["Y", 0.5273, 0.4825, 0.1042], ["O", 0.9838, 0.8933, 0.1559], ["Y", 0.2389, 0.9586, 0.9311], ["O", 0.2729, 0.3847, 0.8565], ["O", 0.6145, 0.6527, 0.0892], ["Y", 0.016, 0.1481, 0.71], ["O", 0.0184, 0.544, 0.606], ["O", 0.3011, 0.8747, 0.1201], ["O", 0.3963, 0.9808, 0.6211], ["O", 0.7774, 0.5922, 0.5006], ["Y", 0.0227, 0.2341, 0.4007], ["Y", 0.1647, 0.4147, 0.6054], ["O", 0.4824, 0.1902, 0.6903], ["O", 0.0366, 0.5857, 0.2125], ["O", 0.6774, 0.0253, 0.6958], ["O", 0.9267, 0.3374, 0.9513], ["O", 0.7411, 0.518, 0.8704], ["Y", 0.498, 0.0162, 0.8043], ["O", 0.1807, 0.093, 0.0738], ["O", 0.0756, 0.4173, 0.4095], ["Y", 0.4423, 0.3681, 0.7578], ["Y", 0.665, 0.7163, 0.2833], ["O", 0.076, 0.0786, 0.2964], ["O", 0.1096, 0.7817, 0.9378], ["O", 0.8602, 0.0616, 0.0034], ["O", 0.6033, 0.8812, 0.9375], ["O", 0.0399, 0.3372, 0.7647], ["O", 0.5053, 0.6121, 0.3125], ["O", 0.2341, 0.6277, 0.7404], ["O", 0.2856, 0.552, 0.4111], ["O", 0.9601, 0.7767, 0.5402], ["Y", 0.2734, 0.2543, 0.0094], ["O", 0.3486, 0.3774, 0.1492], ["Y", 0.5962, 0.988, 0.3734], ["B", 0.786, 0.0606, 0.7366], ["O", 0.1062, 0.3388, 0.1184], ["Y", 0.7322, 0.3214, 0.9108], ["O", 0.5083, 0.3301, 0.9634], ["Y", 0.3681, 0.1671, 0.5239], ["O", 0.6964, 0.0927, 0.2387], ["O", 0.4928, 0.5344, 0.6387], ["O", 0.7936, 0.9881, 0.4592], ["Y", 0.1969, 0.4634, 0.2497], ["O", 0.4549, 0.1883, 0.1242], ["O", 0.8207, 0.2028, 0.4696], ["Y", 0.7161, 0.7046, 0.9161], ["O", 0.6392, 0.3578, 0.7356], ["O", 0.8738, 0.7556, 0.8055], ["O", 0.3319, 0.2153, 0.3068], ["O", 0.6713, 0.4126, 0.4688], ["Y", 0.9979, 0.1528, 0.1038], ["O", 0.355, 0.1083, 0.8983], ["O", 0.971, 0.0677, 0.521], ["B", 0.8863, 0.8233, 0.1725], ["O", 0.6013, 0.1429, 0.963], ["O", 0.0818, 0.031, 0.8463], ["Y", 0.6569, 0.2184, 0.6054], ["O", 0.8089, 0.494, 0.3156], ["O", 0.3683, 0.7861, 0.5386], ["O", 0.8673, 0.7731, 0.2888], ["Y", 0.7713, 0.8319, 0.6128], ["O", 0.8753, 0.9799, 0.7345], ["O", 0.3814, 0.9584, 0.4047], ["Y", 0.921, 0.4388, 0.1333], ["O", 0.5093, 0.3455, 0.2762]]}, "run_times": ["r²SCAN and HSE06 on the channel's crystal in our DFT code (8 atoms): 8 s on 16 vCPUs (Intel Xeon).", "melt, quench and vibrations of the glass with PET-MAD, 6 runs (100 atoms): 907 to 968 s each on 4 vCPUs (Intel Xeon).", "r²SCAN relaxation of the glass in our DFT code, 6 runs (100 atoms): 92 to 464 s each on 16 vCPUs (AMD EPYC, Intel Xeon).", "levels of the glass in our DFT code, once with HSE06 and twice with dielectric-dependent PBE0, 6 runs (100 atoms): 196 to 310 s each on 16 vCPUs (AMD EPYC, Intel Xeon).", "melt and quench of the insulator on the channel with PET-MAD, 10 runs (280 atoms): 703 to 1,833 s each on 16 vCPUs (AMD EPYC).", "r²SCAN relaxation of the stack in our DFT code, 10 runs (376 atoms): 178 to 495 s each on 16 vCPUs (AMD EPYC, Intel Xeon)."]}